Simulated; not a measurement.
{"what": "Modifying a surface, as before an etch: added Cl, on bare 4H-SiC(11-20)", "coverage": "2 Cl atoms in the cell, which is 1.9 per nm², or 1 for each (1×1) cell of the unreconstructed face", "series": "The coverage changes, through 2, 4, 8, 12, 16 and 20 in the cell.", "method": "Plane-wave PAW DFT in our DFT code, with a smooth cutoff centred on 570 eV, a Γ-centred 3×3 mesh, a dipole correction, and Gaussian smearing of 0.02 eV, extrapolated to zero. Slabs and gases were relaxed in r²SCAN+rVV10. RPBE, rev-vdW-DF2 and HSE06 are single points on the r²SCAN+rVV10 structures and lattice, and of those only rev-vdW-DF2 has dispersion. The cell keeps the untreated lattice, so a modified layer can be strained. Energies have no zero-point, thermal or spin–orbit terms, and none is a barrier. Each slab's energy had a search for lower electronic states, spin-polarised ones included (a lighter one in HSE06). Each gas is the lowest of a few shapes, in each functional's own lowest spin, which needn't be the measured ground state.", "starting_surface": "C₅₆Si₅₆, over 107.2 Å². The slab was cut from the bulk crystal, with 7 atomic layers and a bare, relaxed back. The lowest 3 are held. The best arrangements from annealing with the learned potential PET-MAD-S were at most 0.01 eV lower in DFT.", "search": "Basin hopping with short anneals, on the learned potentials PET-MAD-XS and PET-MAD-S (1.6), which have no spin, tried 5,477 structures, with the added atoms on the surface, in its bonds and beneath it. The lowest structures with other added elements were also tried here, first on a learned potential. The surface's own atoms could move, but none was added or lost. A structure didn't count if a molecule had come off, if two like added atoms had bonded, if one lay among the held atoms, or if it stood over 6 Å above the starting top. DFT calculated 13 of them and relaxed 9, with PET-MAD-S choosing the optimiser's steps. DFT ranked them without spin, apart from the few that had a search for lower states, and then tried 8 of the others again with spin. The lowest in this cell needn't be the real surface's form, nor one that it can reach.", "known_errors": "This kind's check against measurements passed for structures, and missed for energies and levels. In r²SCAN+rVV10, 25 bond lengths of adatoms on metals, Si and Ge were off by a mean 1.3% (0.03 Å), and the commonest site was right in all 30 layers, though for I on Ni(100) the lowest structure was a rebuilt one, and not the measured overlayer. It overbound H, O, Cl and I on metals by a mean 12% of the bond to the free atom (0.41 eV in 14 cases, against a mark of 8%), and by 28% in the four with a halogen. On those 14, rev-vdW-DF2 erred by 12% and RPBE by 5%. They take the lowest calculated coverage, which can be below the measured one. In r²SCAN+rVV10, eight changes of a work function, ionisation energy or electron affinity were off by a mean 38% (0.51 eV, against a mark of 25%), and 11 of 12 measured signs were right. The largest error was 87% (2.6 eV), for O on diamond, where the search found a rebuilt layer that the real surface needn't have. No binding energy was checked on a semiconductor. Against nine measured enthalpies of reactions among main-group gases, the bare electronic energies were off by a mean 2% (0.16 eV) in r²SCAN+rVV10, 8% in RPBE, 5% in rev-vdW-DF2 and 2% in HSE06. Against four of tungsten's fluorides, which also lack spin–orbit coupling, r²SCAN+rVV10 overbound by a mean 7% (0.9 eV). Removal energies haven't been checked against measurements, and aren't etch rates. They can jump by several eV between coverages, with how well the hole heals. Of about 1,600 whose remaining atoms another calculation also reached, a fifth were over 10% lower with the rest in its lowest known form. RPBE's removal energies can be far below the others'. In one test each on Si, TiN and HfO₂, relaxing the slabs in RPBE at its own volume raised them by 1, 5 and 19% (up to 0.65 eV), which closed under a fifth of that difference. A second search, twice as hard and from another seed, ended over 0.05 eV a cell above or below the first in 3 of 78 plain overlayers, and in 33 of 76 rebuilt layers. Those 33 differed by a median 3% of the mean reaction energy (0.04 eV), and four by over 10%. On the same structures and one k-point, VASP differed from our DFT code by a mean 0.7% in both 173 reaction energies (0.01 eV) and 100 removal energies (0.03 eV).", "lowest_structure_in_r²SCAN+rVV10": "The added atoms lie on the surface, and break none of its back bonds.", "reaction_energies_eV (negative is downhill)": [{"reaction": "1/2 Cl₂(g) → Cl(surface)", "mean_from_the_starting_surface": {"r²SCAN+rVV10": -2.47, "RPBE": -1.84, "rev-vdW-DF2": -2.17, "HSE06": -2.13}, "methods_on_its_sign": "they agree"}, {"reaction": "Cl(g) → Cl(surface)", "mean_from_the_starting_surface": {"r²SCAN+rVV10": -3.78, "RPBE": -3.13, "rev-vdW-DF2": -3.58, "HSE06": -3.44}, "methods_on_its_sign": "they agree"}, {"reaction": "HCl(g) → Cl(surface) + 1/2 H₂(g)", "mean_from_the_starting_surface": {"r²SCAN+rVV10": -1.51, "RPBE": -0.93, "rev-vdW-DF2": -1.31, "HSE06": -1.15}, "methods_on_its_sign": "they agree"}], "taking_off_an_atom": {"about": "The energy to take one atom of the surface into the gas, alone or with ligands from within 5 Å. PET-MAD-S ranked up to 12 unlike atoms that have enough within that reach, mostly with only their own and the nearest others, and DFT relaxed what the easiest of those left behind. That had no further search, so each value is an upper bound on its reaction's energy in this cell. A lone atom was taken from a modified site. Bonds and moves are net changes, since a like atom can drop into the hole. Only these products were tried.", "from_this_surface": [{"leaves_as": "SiCl(g)", "its_unpaired_electrons_in_r²SCAN+rVV10": 1, "energy_eV": {"r²SCAN+rVV10": 5.55, "RPBE": 3.78, "rev-vdW-DF2": 4.68, "HSE06": 5.0}, "methods_on_the_sign": "they agree", "bonds_cut": {"C–Si": 3, "Si–Cl": 1}, "net_bonds_gained_by_the_rest": {"Si–Si": 1, "C–C": 2, "C–Si": -2}, "its_ligands": "It had none of its 1 ligand, and took 1 from other atoms.", "atoms_tried": 6, "largest_move_of_the_rest_Å": 2.28}], "from_the_starting_surface": [{"leaves_as": "Si(g)", "its_unpaired_electrons_in_r²SCAN+rVV10": 2, "energy_eV": {"r²SCAN+rVV10": 7.31, "RPBE": 6.17, "rev-vdW-DF2": 6.78, "HSE06": 7.17}, "methods_on_the_sign": "they agree", "bonds_cut": {"C–Si": 3}, "net_bonds_gained_by_the_rest": {"C–C": 2, "C–Si": -2}, "atoms_tried": 3, "largest_move_of_the_rest_Å": 2.42, "with_the_rest_in_its_lowest_known_form": {"about": "Another calculation reached a lower structure of the remaining atoms, by taking SiS off the surface with added S (1 in the cell). Getting there from this one may take several hops, which weren't calculated.", "energy_eV": {"r²SCAN+rVV10": 7.08, "RPBE": 5.91, "rev-vdW-DF2": 6.54, "HSE06": 6.98}}}]}, "the_modified_layer": {"about": "All in r²SCAN+rVV10, as means over each group. For the surface's own atoms, two numbers are the values before and after the modification. Bonds are judged by distance. A back bond joins two of the starting surface's atoms, other than H and terminal groups, and counts as broken once it's 25% longer or another atom has gone into it. ICOHP (more negative for a stronger covalent bond, and not a bond energy) and the bond order ICOBI come from our DFT code's own, still provisional projection, and compare only between bonds of the same elements. Bader's charges are left out where their basins are in doubt. Löwdin's depend on the projection, and show only trends.", "added_atoms": [{"atoms": "2 Cl, bonded to 1 Si", "height_over_those_Å": 1.76, "Bader_charge_e": -0.79, "Löwdin_charge_e": -0.23, "Cl–Si": {"length_Å": 2.062, "ICOHP_eV": -7.51, "ICOBI": 0.87}}], "lowest_and_highest_added_atom_over_the_starting_top_Å": [1.79, 1.79], "mean_distance_to_the_nearest_like_added_atom_Å": {"Cl": 5.29}, "the_surface's_atoms": [{"atoms": "2 Si, bonded to 1 Cl of the added atoms", "rise_Å": 0.27, "Bader_charge_e": [2.76, 2.95], "change_of_Löwdin_charge_e": -0.04, "size_of_the_Hirshfeld_moment_μB": [0, 0.06], "back_bonds_an_atom": {"before": 3.0, "kept": 3.0}, "kept_back_bonds": {"to": "C", "length_Å": [1.796, 1.854], "ICOHP_eV": [-8.46, -7.44], "ICOBI": [1.013, 0.836]}}], "broken_back_bonds_in_the_cell": 0, "the_cell's_net_and_summed_absolute_moments_μB": {"after": [2.0, 2.0]}}, "levels_eV": {"about": "The edges are the highest filled and lowest empty levels on the mesh, from the vacuum over the top face. The whole slab's are often states of its untreated back, so the upper half's take only levels with a third or more of their weight above about the starting slab's middle, and can jump by 1 eV or more as a level crosses that share. They are a thin slab's, which may be surface states, and aren't the bulk's ionisation energy or electron affinity.", "edges": {"r²SCAN+rVV10": {"before": {"whole_slab": [-5.64, -4.63], "upper_half": [-5.64, -4.63]}, "after": {"whole_slab": [-5.89, -5.03], "upper_half": [-5.89, -5.03]}}, "HSE06": {"before": {"whole_slab": [-5.95, -4.39], "upper_half": [-5.95, -4.39]}, "after": {"whole_slab": [-6.22, -4.77], "upper_half": [-6.22, -4.77]}}}, "rise_of_the_vacuum_level_over_the_held_atoms'_potential": {"r²SCAN+rVV10": 0.25, "RPBE": 0.31, "rev-vdW-DF2": 0.29, "HSE06": 0.26}}, "other_structures": {"others_that_r²SCAN+rVV10_relaxed_to_within_0.01_to_0.2_eV_a_cell": 0, "some_with_other_sites_or_bonds (which needn't be the next lowest)": [{"r²SCAN+rVV10_energy_above_this_one_eV_a_cell": 0.37, "added_atoms": "1 Cl bonded to 1 C; 1 Cl bonded to 1 Si. Broken bonds of the surface's own: 0."}, {"r²SCAN+rVV10_energy_above_this_one_eV_a_cell": 1.36, "added_atoms": "1 Cl bonded to 1 Si; 1 Cl bonded to 2 Si. Broken bonds of the surface's own: 1. New ones: 1."}]}, "structure": {"about": "Relaxed in r²SCAN+rVV10, in Cartesian Å, and without its 64 deepest atoms.", "cell": [[10.652, 0.0, 0.0], [0.0, 10.068, 0.0], [0.0, 0.0, 29.0]], "added": ["Cl 4.52 5.70 13.08", "Cl 6.14 0.67 13.08"], "others": ["Si 5.39 5.07 11.33", "Si 5.26 0.03 11.33", "C 0.01 8.21 11.28", "C 0.00 3.18 11.28", "C 7.08 5.70 11.20", "C 3.58 0.67 11.20", "C 1.72 5.73 11.17", "C 8.93 0.69 11.17", "C 5.42 8.28 11.15", "C 5.24 3.25 11.15", "Si 7.01 7.43 11.05", "Si 3.64 2.39 11.05", "Si 10.49 9.95 11.04", "Si 0.16 4.92 11.04", "Si 1.58 7.45 11.01", "Si 9.08 2.42 11.01", "Si 9.78 7.55 9.78", "Si 0.88 2.52 9.78", "C 4.45 5.66 9.77", "C 6.21 0.63 9.77", "Si 2.67 0.01 9.76", "Si 7.99 5.04 9.76", "Si 2.68 5.05 9.76", "Si 7.98 0.02 9.76", "Si 4.44 7.54 9.74", "Si 6.22 2.51 9.74", "C 9.75 5.67 9.73", "C 0.91 0.63 9.73", "C 2.69 8.20 9.73", "C 7.97 3.16 9.73", "C 8.02 8.20 9.72", "C 2.64 3.17 9.72", "Si 5.32 10.07 8.21", "Si 5.34 5.03 8.21", "C 10.65 8.17 8.19", "C 0.01 3.13 8.19", "C 5.33 8.17 8.19", "C 5.32 3.14 8.19", "C 7.11 5.65 8.18", "C 3.54 0.61 8.18", "C 1.80 5.65 8.18", "C 8.86 0.61 8.18", "Si 10.64 10.06 8.17", "Si 0.02 5.02 8.17", "Si 7.11 7.54 8.17", "Si 3.55 2.50 8.17", "Si 1.78 7.54 8.17", "Si 8.88 2.50 8.17"]}, "run_times": ["r²SCAN+rVV10 relaxation of the starting surface in our DFT code, with other functionals' single points (112 atoms): 855 s on 16 vCPUs (Intel Xeon).", "r²SCAN+rVV10 relaxations of a gas in our DFT code, with other functionals' single points, 6 runs (1 to 2 atoms): 29 to 470 s each on 8 vCPUs (AMD EPYC).", "relaxations with the treatment undone, on the learned potential PET-MAD-S (1.6): 34 s on 16 vCPUs (AMD EPYC 9755).", "r²SCAN+rVV10 relaxations of the surfaces that products leave behind, in our DFT code, with other functionals' single points, 3 runs (111 to 112 atoms): 2,326 to 4,092 s each on 16 vCPUs (Intel Xeon).", "HSE06 single points in our DFT code, from r²SCAN+rVV10's states, 3 runs (112 atoms): 39 to 61 s each on one H100.", "basin hopping on the learned potentials PET-MAD-XS and PET-MAD-S (1.6), 2 runs (114 atoms): 1,031 to 1,211 s each on 16 vCPUs (Intel Xeon).", "r²SCAN+rVV10 relaxations of a coverage's candidates in our DFT code, with other functionals' single points, 2 runs (114 atoms): 5,776 to 6,838 s each on 16 vCPUs (Intel Xeon, Intel Xeon 6975P-C).", "relaxations with a learned potential, and not DFT, 3 runs (114 atoms): 1 s each on one shared H100."]}